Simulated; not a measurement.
{"formula": "AgVO3", "space_group": "P2_1/m", "property": "orbital make-up of the electronic states", "method": {"name": "r²SCAN, with Löwdin's projections of the states", "program": "our DFT code", "known_error": "In our tests on 61 crystals, our DFT code and VASP agreed within 0.05 eV on a centre and 1 point on a share nine times in ten, but another choice of orbitals often changes a share by 10 to 60% of itself, and typically moves a centre by 0.1 eV, or by 0.3 for an early metal's d and 0.7 for a metal's p."}, "notes": ["Our DFT code projects the states on free atoms' orbitals, made orthogonal by Löwdin's method, and our own script averages over energy, so counts and shares are approximate.", "A shell's centre is the mean energy of the middle 80% of its filled states, over all its element's atoms, and its marks are the means around their 10% and 90% points. Its count includes its share of the bonds, so a formally empty shell has one too.", "What a shell has below the lowest energy that is counted, as in the 2s bands of N, O and F, is left out, so its count can be short.", "Energies are from the valence-band top, and states are counted down to −12 eV. A shell may have gaps between its marks, so its centre is a mean and needn't be a level. Weight in a distant band can pull a mark far out, and the centre too.", "The shares of the highest filled and the lowest empty state are means over any states that are degenerate with them. Those within 0.3 eV can differ, since a flatter band nearby can outweigh that state.", "The rest of the states lies in shells that aren't named, such as most elements' outer s, or in no orbital, as between the atoms. Most metals' empty p shells aren't projected on, so their neighbours' counts and shares take in part of that weight.", "The remaining notes are on the crystal's structure and ground state.", "r²SCAN puts Cu's and Ag's filled d levels too high, so such a compound's gap is typically 0.8 to 1.5 eV too narrow, and can close."], "caution": "The crystal's structure or ground state is in some doubt; see the notes after the results.", "structure": {"cell": {"a": 5.675, "b": 5.189, "c": 5.692, "beta": 109.29}, "sites": [["Ag", "2e", 0.0707, 0.25, 0.2411], ["V", "2e", 0.4496, 0.25, 0.8898], ["O", "2e", 0.3752, 0.25, 0.5892], ["O", "4f", 0.282, 0.508, 0.9783]], "relaxed_in": "r²SCAN", "starting_structure": "a calculated one from the Alexandria database"}, "values": {"filled_shells": {"Ag 4d": {"electrons_per_atom": 9.8, "centre_eV": -1.5, "lower_mark_eV": -3.6, "upper_mark_eV": -0.6}, "V 3d": {"electrons_per_atom": 2.9, "centre_eV": -4.27, "lower_mark_eV": -5.5, "upper_mark_eV": -1.4}, "O 2p": {"electrons_per_atom": 4.8, "centre_eV": -3.49, "lower_mark_eV": -5.3, "upper_mark_eV": -1.1}}, "shares_within_0.3_eV_of_the_valence_band_top_percent": {"Ag 4d": 50, "O 2p": 47, "V 3d": 2, "the rest": 2}, "shares_within_0.3_eV_of_the_conduction_band_bottom_percent": {"V 3d": 75, "O 2p": 14, "Ag 4d": 1, "the rest": 10}, "shares_of_the_highest_filled_state_percent": {"O 2p": 52, "Ag 4d": 47, "the rest": 1}, "shares_of_the_lowest_empty_state_percent": {"V 3d": 74, "O 2p": 9, "the rest": 16}}, "ground_state": {"method": "r²SCAN", "program": "our DFT code", "energy_above_hull_meV_per_atom": 58, "magnetic_order": "none"}, "notes_on_the_results": {"notes": ["The remaining notes are on the crystal's structure and ground state.", "The crystal's relaxation moved far from the starting structure.", "The crystal lies 58 meV per atom above another structure of this formula, one from the Materials Project in space group Cm."]}, "run_times": {"this_property": ["Our DFT code, r²SCAN single point with density of states (10 atoms, 5×5×5 k-mesh, 11×11×11 k-mesh for the density of states): 17 s on 16 vCPUs (AMD EPYC)."]}}